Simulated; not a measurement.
{"formula": "FePt2", "space_group": "C2/m", "property": "relaxed structure and formation energy", "method": {"name": "r²SCAN", "program": "our DFT code", "known_error": "On magnetic metals in our tests, it missed measured formation enthalpies by 0.08 eV per atom and volumes by 2% on average. Its competing phases and elements may have used any of our builds. Put on one zero, their energies agreed within 0.13 meV per atom in nine of ten, but about one magnetic run in fifty ended in another state."}, "notes": ["A learned potential took the relaxation's first steps, and DFT finished it. No distortion of lower symmetry was looked for, except any that an order of spins or orbitals brings, so the crystal may be unstable against one.", "The values with spin–orbit coupling rest on a further run, with no atom moved and the spins started along c. All the others leave it out. In our tests on six compounds, our DFT code and VASP differed by 0.01 eV per atom on average in the coupling's effect on the formation energy.", "The hull is built from a list of measured and predicted phases of these elements, in the same method. Most of those were relaxed by a learned potential and then loosely by DFT, which in a few left the potential's cell as it was.", "In our tests the cohesive energies of 22 transition metals missed by 0.4 eV per atom on average, and a compound carries its elements' errors in proportion.", "The states at the Fermi level are averaged over about 0.1 eV.", "A label such as Pt1 counts that element's sites, in the structure's order.", "The formation energy is relative to ferromagnetic bcc Fe and fcc Pt.", "r²SCAN puts the magnetic metals Cr, Fe and Co too low in energy beside many of their compounds, so one that has been made can seem unstable, most of all where that element is among its competing phases. In our tests, the formation energies of CoSb, Co₂P, Zr₂Co, HfCo₂, FeGe, FeSi and Cr₃Si lay about 0.1 to 0.2 eV per atom above measured ones, but those of Pt's alloys with Cr or Fe (CrPt₃, FePt, FePt₃ and Fe₃Pt) lay about as far below.", "r²SCAN can give a metal moments that are too large, or that the real one lacks, and can choose the wrong order."], "caution": "Some of these results are doubtful; see the notes after them.", "values": {"formation_energy_eV_per_atom": -0.245, "energy_above_hull_meV_per_atom": 67, "cohesive_energy_eV_per_atom": 5.59, "band_gap_eV": 0.0, "states_at_fermi_level_per_eV_per_atom": 0.71, "unenhanced_sommerfeld_coefficient_mJ_per_K2_per_mol_of_atoms": 1.67, "density_g_per_cm3": 17.02, "volume_Å3_per_atom": 14.51, "magnetic_order": "ferromagnetic", "kind_of_order_is_decided_in_this_method": false, "net_moment_μB_per_formula_unit": 3.89, "formation_energy_with_spin_orbit_eV_per_atom": -0.226, "band_gap_with_spin_orbit_eV": 0.0, "states_at_fermi_level_with_spin_orbit_per_eV_per_atom": 0.75, "dimensions_of_bonding": 3, "is_polar": false, "nearest_neighbours_Å": {"Fe–Pt": 2.6}, "neighbours": {"Fe": "7 Pt at 2.60 to 2.65 Å and 5 Fe (1 at 2.72, 2 at 2.74 and 2 at 2.90 Å) [cuboctahedron]", "Pt1": "2 Fe at 2.63 Å and 10 Pt at 2.74 to 2.94 Å [cuboctahedron]", "Pt2": "5 Fe (1 at 2.60, 2 at 2.62 and 2 at 2.65 Å) and 7 Pt at 2.74 to 2.94 Å [cuboctahedron]"}, "lowest_mixture_of_other_formulas": [{"formula": "FePt3", "space_group": "Pm-3m", "share_of_atoms": 0.667, "formation_energy_eV_per_atom": -0.297, "structure_is_from": "the Materials Project"}, {"formula": "FePt", "space_group": "P4/mmm", "share_of_atoms": 0.333, "formation_energy_eV_per_atom": -0.341, "structure_is_from": "the Materials Project"}], "energy_above_that_mixture_meV_per_atom": 67}, "structure": {"cell": {"a": 9.098, "b": 2.738, "c": 7.78, "beta": 116.09}, "sites": [["Fe", "4i", 0.1664, 0, 0.0961], ["Pt", "4i", 0.1698, 0, 0.5875], ["Pt", "4i", 0.4825, 0, 0.2208]], "relaxed_in": "r²SCAN", "before_relaxation": {"source": "a calculated one from the Alexandria database", "space_group": "C2/m", "cell": {"a": 9.106, "b": 2.772, "c": 7.69, "beta": 114.94}, "sites": [["Fe", "4i", 0.1722, 0, 0.0906], ["Pt", "4i", 0.1683, 0, 0.5892], ["Pt", "4i", 0.4909, 0, 0.2228]]}}, "notes_on_the_results": {"notes": ["Another structure of this formula, one from Alexandria in space group I4/mmm, lies 63 meV per atom below the crystal. That structure has a formation energy of −0.308 eV per atom and 14.4 Å³ per atom, and is listed with 3 atoms in its primitive cell. On its own mesh of k-points, that structure's gap is zero in r²SCAN.", "The magnetic order is undecided, since the lowest states are too close to rank with confidence."]}, "run_times": {"relaxation_and_ground_state": ["The learned potential PET-OMat, first guess at the structure, which DFT may not use (6 atoms): 13 s on 4 vCPUs (AMD EPYC).", "Our DFT code, r²SCAN single point, 7 runs (6 atoms): from 9 s (120 k-points, spin-polarised) to 33 s (432 k-points, spin-polarised, light settings) on 4 vCPUs (Intel Xeon), summing to 2.3 min.", "Our DFT code, r²SCAN single point, 15 runs (spin-polarised): from 5 s (12 atoms, 216 k-points, light settings) to 83 s (24 atoms, 160 k-points, light settings) on 16 vCPUs, summing to 3.9 min.", "Our DFT code, r²SCAN relaxation, 5 runs (spin-polarised): from 10 s (6 atoms, 432 k-points, 7 steps) to 31 s (6 atoms, 972 k-points, 4 steps) on 16 vCPUs, summing to 1.7 min.", "Our DFT code, r²SCAN single point with band energies (6 atoms, 1,152 k-points, bands at 614 k-points, spin-polarised): 14 s on 16 vCPUs (AMD EPYC).", "Our DFT code, r²SCAN single point with density of states (6 atoms, 225 k-points, 1,800-point k-mesh for the density of states, spin-polarised): 13 s on 16 vCPUs (Intel Xeon).", "Our DFT code, r²SCAN+SOC single point with density of states (6 atoms, 225 k-points, 1,800-point k-mesh for the density of states): 29 s on 16 vCPUs (AMD EPYC).", "Together these used 1.9 vCPU-hours."]}}